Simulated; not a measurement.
{"formula": "CaCl2·6H2O", "space_group": "P321", "property": "band gap under pressure", "method": {"name": "r²SCAN+rVV10, from cells of slightly less and more volume with the shape and atoms relaxed, at 0 K", "program": "dft", "known_error": "In our tests of r²SCAN on nine mostly stiff crystals without moments, the gap's dE/d ln V was on average 1.0 eV from the measured one and its dE/dP 7 meV per GPa, though a soft crystal's error per GPa can be many times that."}, "notes": ["Its molecules, chains or layers are only weakly bound to one another, so the modulus, and any slope per GPa, is rough.", "The remaining notes are on the crystal's structure and ground state.", "The gap in r²SCAN+rVV10 is typically 20 to 30% too narrow, by our tests."], "structure": {"cell": {"a": 7.796, "c": 3.835}, "sites": [["Ca", "1a", 0, 0, 0], ["O", "3e", 0.3126, 0, 0], ["O", "3f", 0.7867, 0, 0.5], ["H", "6g", 0.0997, 0.4374, 0.8975], ["H", "6g", 0.1137, 0.7674, 0.4731], ["Cl", "2d", "1/3", "2/3", 0.5659]], "relaxed_in": "r²SCAN+rVV10", "starting_structure": "a measured one from the Crystallography Open Database"}, "values": {"gap_slope_with_pressure_meV_per_GPa": 107, "gap_slope_with_log_volume_eV": -2.93, "least_direct_gap_slope_with_log_volume_eV": -2.93, "hydrostatic_bulk_modulus_GPa": 27.3}, "ground_state": {"method": "r²SCAN+rVV10", "program": "dft", "energy_above_hull_meV_per_atom": 0, "band_gap_eV": 5.47, "magnetic_order": "none"}, "notes_on_the_results": {"notes": ["With 2% less and more volume (steps of 0.02 in ln V), and the shape and atoms relaxed, the pressure changes by +0.57 and −0.52 GPa, which is a bulk modulus of 27.3 GPa. Each 1% of volume changes a by 0.24% and c by 0.52%.", "The r²SCAN+rVV10 gap changes by +58 meV when squeezed and by −59 meV when stretched, so dE/d ln V is −2.93 eV and dE/dP is 107.3 meV per GPa.", "The gap stays direct, so the least direct gap has nearly the same slope."]}, "run_times": {"this_property": ["r²SCAN+rVV10 relaxation in a fixed cell, 5 runs (21 atoms, 250 k-points): from 12 s (2 steps) to 19 s (5 steps) on 16 vCPUs (AMD EPYC), summing to 75 s.", "r²SCAN+rVV10 single point with band energies, 3 runs (21 atoms, 45 k-points, bands at 33 k-points): 6 to 8 s each on 16 vCPUs (AMD EPYC), summing to 21 s.", "Together these used 26 vCPU-minutes."]}}